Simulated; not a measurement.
{"formula": "N2O5", "space_group": "P6_3/mmc", "property": "refractive index and optical absorption", "method": {"name": "r²SCAN+rVV10 by independent particles, moved to HSE06's gap, without excitons, local fields, phonons or spin–orbit coupling", "program": "dft", "known_error": "In our tests on three crystals of molecules or rare-gas atoms the refractive index was 6 to 9% too high, partly because their relaxed cells are denser than the measured ones."}, "notes": ["Local fields, which are strong in a molecule or a molecular ion, would lower the index most along its bonds, and can halve the birefringence.", "The onsets rest on HSE06's gap, which is too narrow in such crystals, and leave out excitons, which lower a real edge and so take back much of that error, or reverse it. In our two tests, that gap lay 0.3 and 0.4 eV above the measured edge of absorption."], "caution": "The crystal's structure or ground state is in some doubt; see the notes after the results.", "values": {"refractive_index_at_long_wavelengths": 1.73, "electronic_permittivity": 3.0, "refractive_index_at_589_nm": 1.77, "refractive_index_at_589_nm_by_polarisation": {"across c": 1.71, "along c": 1.88}, "birefringence_at_long_wavelengths": 0.163, "birefringence_at_589_nm": 0.169, "abbe_number": 22, "onset_of_direct_absorption_at_1_per_μm_eV": 3.5, "onset_above_band_gap_eV": 0.33, "onset_of_direct_absorption_at_10_per_μm_eV": 3.61, "direct_absorption_at_589_nm_per_μm": 0, "efficiency_of_an_ideal_solar_cell_0.5_μm_thick_by_direct_absorption_percent": 1.2}, "structure": {"cell": {"a": 5.362, "c": 6.357}, "sites": [["N", "2b", 0, 0, 0.25], ["N", "2c", "1/3", "2/3", 0.25], ["O", "4f", "1/3", "2/3", 0.0743], ["O", "6h", 0.8649, 0.7298, 0.25]], "relaxed_in": "r²SCAN+rVV10", "starting_structure": "a measured one from the Crystallography Open Database"}, "ground_state": {"method": "r²SCAN+rVV10", "program": "dft", "energy_above_hull_meV_per_atom": 32, "magnetic_order": "none"}, "notes_on_the_results": {"notes": ["Every transition is moved up by 1.54 eV, which makes the least direct gap 3.32 eV, as in HSE06. The band gap in HSE06 is 3.17 eV, and without phonons nothing is absorbed between the two.", "The transition across r²SCAN+rVV10's least direct gap, at Γ, is forbidden or nearly so: its Kane energy 2|p|²/m is under 0.01 eV. No transition at that point up to 3.0 eV higher has a mean Kane energy of 1 eV.", "The polarisations' onsets lie close together: their spread, from where one reaches 1 per μm to where all do, is 0.05 eV.", "Up to 10 eV, the mean ε₂, smoothed by 0.1 eV, has peaks of 0.97 at 3.7 eV, 2.3 at 5.0 eV, 11 at 7.4 eV and 9.9 at 9.4 eV.", "Sunlight (AM1.5G) offers 1.1 mA/cm² above the band gap of 3.17 eV, of which a film 500 nm thick on a mirror, with no reflection at its front, absorbs 0.5 by direct transitions. With only the radiative loss of a perfect absorber with that gap, a film's efficiency would be 1.2%.", "The remaining notes are on the crystal's structure and ground state.", "In our tests on crystals of molecules, so narrow a gap in r²SCAN+rVV10 was typically 25 to 40% narrower than HSE06's, which may itself be too narrow."]}, "run_times": {"this_property": ["HSE06 single point with band energies (14 atoms, 100 k-points, bands at 4 k-points): 18 s on 16 vCPUs (AMD EPYC).", "r²SCAN+rVV10 single point with independent-particle optics (14 atoms, 135 k-points, 78 bands, k·p interpolation between the k-points): 20 s on 4 vCPUs (Intel Xeon).", "r²SCAN+rVV10 single point with independent-particle optics (14 atoms, 135 k-points, 1 k-point for the optics, 20 empty bands): 12 s on 4 vCPUs (Intel Xeon).", "Together these used 6.9 vCPU-minutes."]}}